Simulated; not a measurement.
{"series": "Monolayers with As on the site of an atom", "what_changes": "the host", "about": "These values are gathered from the members' own records, and the series may have further members that aren't given here. A pair of members is compared in the methods that have both. The methods disagree on it if two put it in opposite orders, each by more than any stated margin, and it's otherwise too close to tell if one is within that margin. Signs are counted likewise. A percentage is null where the mean size is within the margin. Agreement between methods doesn't show that they're right.", "quantities": [{"quantity": "the neutral defect's formation energy, with every element from its own phase, in eV", "methods_and_checks": ["Plane-wave DFT, of single defects or pairs in free-standing monolayers, in cells of 72 to 252 sites at Γ, with no spin–orbit coupling. Each charge's lowest shape and spin was searched for, and charged cells are corrected to a lone defect. HSE06, r²SCAN+rVV10 and rev-vdW-DF2 are relaxed on their own lattices. The screened hybrid, whose exact exchange follows the sheet's screening, is a single point on HSE06's structure. X_Y is X on a site of Y, v a vacancy, ad an adatom and i an interstitial. The levels missed their lab check, by about 15% of the gap against 12 that were measured on substrates, and ordered those no better than chance. HSE06's type of doping was right in 24 of 26 cases. No formation energy was checked against a measurement."], "members": [{"member": "As_P in phosphorene", "HSE06": 0.11, "r²SCAN+rVV10": 0.13, "rev-vdW-DF2": 0.14}, {"member": "As_Sb in antimonene", "HSE06": -0.02, "r²SCAN+rVV10": -0.04, "rev-vdW-DF2": -0.03}], "agreement": {"margin": 0.1, "all methods": {"on_each_member's_sign": {"agree": 1, "disagree": 0, "too_close_to_tell": 1}, "on_each_pair's_order": {"agree": 1, "disagree": 0}}, "r²SCAN+rVV10 against HSE06": {"on_each_member's_sign": {"agree": 1, "disagree": 0, "too_close_to_tell": 1}, "on_each_pair's_order": {"agree": 1, "disagree": 0}, "mean_difference": 0.0, "mean_absolute_difference_as_percent_of_the_mean_size": null, "mean_absolute_difference_in_changes_between_members_as_percent_of_their_mean_size": 30.8}, "rev-vdW-DF2 against HSE06": {"on_each_member's_sign": {"agree": 1, "disagree": 0, "too_close_to_tell": 1}, "on_each_pair's_order": {"agree": 1, "disagree": 0}, "mean_difference": 0.01, "mean_absolute_difference_as_percent_of_the_mean_size": null, "mean_absolute_difference_in_changes_between_members_as_percent_of_their_mean_size": 30.8}}}]}